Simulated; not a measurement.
{"material": "A free film of tetragonal (P4₂/nmc) HfO2 with (001) faces, 2 layers of cations thick, at its crystal's own lattice, bare", "series": ["A free film of tetragonal (P4₂/nmc) HfO2 with (001) faces, at its crystal's own lattice, bare. What changes is the thickness.", "A free film of HfO2 with faces that come from the fluorite cube's {100}, 2 layers of cations thick, at its crystal's own lattice, bare. What changes is the phase and its face.", "A free film of a compound in the phase tetragonal (P4₂/nmc) with (001) faces, 2 layers of cations thick, at its crystal's own lattice, bare. What changes is the compound.", "A free film of tetragonal (P4₂/nmc) HfO2 with (001) faces, 2 layers of cations thick, bare. What changes is the strain.", "A free film of tetragonal (P4₂/nmc) HfO2 with (001) faces, 2 layers of cations thick, at its crystal's own lattice, with both faces ended alike. What changes is the ending."], "method": "Plane-wave PAW DFT in VASP 6.6.1, with static nuclei and a 600 eV cutoff, on a neutral periodic film of Hf4O8 with 14 Å of vacuum and a dipole correction. It was cut from the crystal's r²SCAN+rVV10 structure (indexed on a cell of 3.565, 3.565 and 5.157 Å at 90.0°, 90.0° and 90.0°), with a face of 5.042 × 5.042 Å at 90.0°. Energies are on a 2×2 k-mesh that is shifted off Γ. Levels are on a 2×2 one with Γ, which can miss a band's edge, and so are HSE06's energies, as differences from r²SCAN+rVV10's. One-shot HSE06 is HSE06's energy and levels on r²SCAN+rVV10's orbitals, without self-consistency. There is no vibrational energy, substrate or electrode. The learned potential PET-MAD, with an electrostatic term of ours, relaxed 153 arrangements of a face on 1 cut between the layers of cations, with the inside held, and then 10 whole films. With its steps, r²SCAN+rVV10 relaxed 4 structures, and this is the lowest that keeps the phase. The others ended -0.03, -0.03 and -0.03 eV from it. No larger cell was searched, and no other phase unless the film fell into it. It was held to the symmetry that it was cut with. The other functionals' values are single points on that structure and on its crystal's. By our own marks, a film keeps its phase if at most a twentieth of its middle layers' bonds break, as few are new, and as vectors they lie within 0.3 Å of the crystal's on average, and keep 40% of the differences between their lengths. A bond that moves by over 1.2 Å counts as broken.", "known_errors": ["r²SCAN+rVV10's bare surface energies, as means over Wulff shapes, against 17 measured on oxides, nearly all by calorimetry on powders: 28% off on average (our mark is 25%), and 7 are too large in size; the changes between them are 79% off (mark 50%), and 37 of 49 go the right way. This missed our marks. The measurements disagree too: monoclinic ZrO2 has 3.45 J/m² by its heat of solution (Radha et al., 2009), and 1.93 by that of adsorbing water (Drazin and Castro, 2015).", "r²SCAN+rVV10's shifts of the outer atoms, against 18 from diffraction on TiO2, Al2O3, MgO and ZnO: 64% off on average (our mark is 40%), and 12 are too large in size; 16 of 18 have the right sign. This missed our marks.", "The crystals' ionisation energies in HSE06, one-shot or self-consistent, against 9 from photoemission on oxides and GaN: 7% off on average (our mark is 10%), and 3 are too large in size; the changes between them are 71% off (mark 50%), and 24 of 27 go the right way. This missed our marks.", "A search with twice the effort, from another seed, found a lower form, by over 0.02 J/m², in 0 of 40 bare films that keep their phase. The largest gain was 0.00 J/m², or 0% of their mean surface energy.", "The records give the forms so found, but a film with no such start may have missed as much.", "In PBEsol, Quantum ESPRESSO's energies for each area differ from VASP's by 1.1% on average, in 82 of our bare films.", "On average over the 348 of our bare HfO2 films that had both, one-shot HSE06 differs from self-consistent HSE06 by 0.3% in the energy for each area, +0.05 eV (+0.6%) in the ionisation energy and +0.13 eV (+2.5%) in the gap.", "Another code, our DFT code, with its own PAW files, puts the polar, antipolar and tetragonal crystals' r²SCAN+rVV10 energies over the monoclinic's within 2.1 meV per cation of VASP's, and within 3.5%."], "thickness_at_the_crystal's_density_nm": 0.52, "r²SCAN+rVV10_phase": "Of the 16 bonds that its middle has as cut, it has broken 0, and it has made 0 new. As vectors they lie 0.18 Å from the crystal's, and have 174% of the differences between their lengths. The coordination there is 4.3. So it keeps its phase, but only while its symmetry is held. Without its symmetry, the lowest film that was found lies 0.03 eV a cell (9 meV per cation) lower in r²SCAN+rVV10, at the same lattice. Of the 16 bonds that that one's middle has as cut, it has broken 4, and it has made 0 new. As vectors they lie 0.43 Å from the crystal's, and have 206% of the differences between their lengths. The coordination there is 4.6. So it has left its phase, as it was cut.", "energies": {"about": "The film's energy over that of its crystal, for the area of its two faces, so it's their mean.", "surface_energy_J_per_m2": {"r²SCAN+rVV10": 1.633, "r²SCAN": 1.376, "PBEsol": 1.327, "LDA": 1.609, "one-shot HSE06": 1.222, "HSE06": 1.218, "spread_as_percent_of_the_main_value": 25}, "the_compound's_usual_phase": "monoclinic (P2₁/c)", "the_film's_energy_over_that_phase's_crystal_meV_per_cation": {"r²SCAN+rVV10": 1423.4, "r²SCAN": 1239.3, "PBEsol": 1187.9, "LDA": 1391.2, "one-shot HSE06": 1124.6, "HSE06": 1121.4}, "its_own_crystal's_part_of_that_meV_per_cation": {"r²SCAN+rVV10": 127.8, "r²SCAN": 147.5, "PBEsol": 134.8, "LDA": 114.6, "one-shot HSE06": 155.5, "HSE06": 154.7}}, "r²SCAN+rVV10_stress": {"about": "The film's stress beyond its crystal's, as the mean of its two faces. It's positive where a face would shrink, and x is along the cell's first axis.", "surface_stress_N_per_m": {"xx": 1.86, "yy": 1.86, "xy": -6.28}}, "levels_eV": {"the_top's_vacuum_over_the_bottom's": {"r²SCAN+rVV10": 0.0, "r²SCAN": 0.0, "PBEsol": 0.0, "LDA": 0.0, "HSE06": 0.0}, "about_the_edges": "Against the vacuum beside each face. The film's own edges are its last filled and first empty levels, wherever in the film they lie. The crystal's edges are those of the bulk, placed by the mean potential at the middle layers' cations, so they leave out surface states and confinement.", "the_film's_own_edges": {"r²SCAN+rVV10": {"top": {"ionisation_energy": 7.7, "electron_affinity": 3.2}, "bottom": {"ionisation_energy": 7.7, "electron_affinity": 3.2}, "gap": 4.5}, "one-shot HSE06": {"top": {"ionisation_energy": 8.48, "electron_affinity": 2.72}, "bottom": {"ionisation_energy": 8.48, "electron_affinity": 2.72}, "gap": 5.76}, "HSE06": {"top": {"ionisation_energy": 8.44, "electron_affinity": 2.79}, "bottom": {"ionisation_energy": 8.44, "electron_affinity": 2.79}, "gap": 5.64}}, "the_crystal's_edges": {"r²SCAN+rVV10": {"top": {"ionisation_energy": 7.64, "electron_affinity": 2.47}, "bottom": {"ionisation_energy": 7.64, "electron_affinity": 2.47}, "gap": 5.17}, "one-shot HSE06": {"top": {"ionisation_energy": 8.35, "electron_affinity": 2.0}, "bottom": {"ionisation_energy": 8.35, "electron_affinity": 2.0}, "gap": 6.35}, "HSE06": {"top": {"ionisation_energy": 8.37, "electron_affinity": 2.12}, "bottom": {"ionisation_energy": 8.37, "electron_affinity": 2.12}, "gap": 6.25}}}, "r²SCAN+rVV10_structure": {"about": "Coordinations are Hoppe's effective ones, with their weighted bond lengths. An anion's charge is Bader's, with its hydrogens'. A face's anions are those down to 1.2 Å under its outer layer of cations.", "space_group_within_0.05_A": "Pmmn", "its_cut_leaves_two_like_faces": true, "the_crystal": {"coordination": 6.8, "bond_A": 2.143, "bader_charge_e": 2.67, "anions": ["8 O on 4 cations at 2.21 Å, -1.33 e"]}, "layers_of_cations_from_the_top": {"coordination": [4.3, 4.3], "bond_A": [2.015, 2.015], "bader_charge_e": [2.58, 2.58]}, "spacings_between_them_A": [2.645], "their_changes_from_the_crystal's_percent": [2.6], "each_face's_anions_and_any_foreign_ones_inside": {"top": ["4 O on 2 cations at 2.00 Å, -1.29 e"], "bottom": ["4 O on 2 cations at 2.00 Å, -1.29 e"]}, "cell_A": [[5.042, 0.0, 0.0], [0.0, 5.042, 0.0], [0.0, 0.0, 18.5]], "fractional_positions": {"O": "0.2500 0.7500 0.6211; 0.7500 0.2500 0.6211; 0.2500 0.2500 0.5234; 0.7500 0.7500 0.5234; 0.2500 0.7500 0.4766; 0.7500 0.2500 0.4766; 0.2500 0.2500 0.3789; 0.7500 0.7500 0.3789", "Hf": "0.0000 0.0000 0.5715; 0.5000 0.5000 0.5715; 0.5000 0.0000 0.4285; 0.0000 0.5000 0.4285"}}, "run_times": ["a crystal's r²SCAN+rVV10 relaxation in VASP, with steps from PET-MAD, 6 runs (12 atoms): 264 to 519 s each on 8 vCPUs (AMD EPYC).", "a search of the faces with the learned potential PET-MAD, 2 runs (12 atoms): 115 to 143 s each on 16 vCPUs (AMD EPYC, Intel Xeon).", "a film's r²SCAN+rVV10 relaxation in VASP, with steps from PET-MAD, 4 runs (12 atoms): 115 to 755 s each on 8 vCPUs (AMD EPYC, Intel Xeon).", "a film's single points in VASP, in r²SCAN+rVV10, r²SCAN, PBEsol and the LDA, with Bader's charges by critic2 (12 atoms): 183 s on 8 vCPUs (AMD EPYC).", "a film's one-shot HSE06 single point in VASP, after one in r²SCAN+rVV10 (12 atoms): 70 s on 16 vCPUs (AMD EPYC).", "a film's HSE06 single point in VASP, after one in r²SCAN+rVV10 (12 atoms): 329 s on 16 vCPUs (AMD EPYC).", "a crystal's single points in VASP, in r²SCAN+rVV10, r²SCAN, PBEsol and the LDA, with Bader's charges by critic2, 2 runs (12 atoms): 239 to 288 s each on 8 vCPUs (AMD EPYC).", "a crystal's one-shot HSE06 single point in VASP, after one in r²SCAN+rVV10, 3 runs (12 atoms): 135 to 173 s each on 8 vCPUs (AMD EPYC).", "a crystal's HSE06 single point in VASP, after one in r²SCAN+rVV10 (12 atoms): 555 s on 16 vCPUs (AMD EPYC).", "a crystal's HSE06 single point in VASP, after one in r²SCAN+rVV10, 2 runs (12 atoms): 583 to 947 s each on 32 vCPUs (AMD EPYC).", "a crystal's r²SCAN+rVV10 relaxation in VASP, with steps from PET-MAD, 3 runs (12 to 24 atoms): 415 to 482 s each on 16 vCPUs (AMD EPYC).", "a crystal's single points in VASP, in r²SCAN+rVV10, r²SCAN, PBEsol and the LDA, with Bader's charges by critic2 (12 atoms): 176 s on 16 vCPUs (AMD EPYC)."]}